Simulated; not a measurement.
{"formula": "P", "space_group": "Cmce", "property": "thermal expansion", "method": {"name": "the quasi-harmonic approximation to first order (Grüneisen's relation), by finite displacements in r²SCAN+rVV10", "program": "The DFT code for the forces and stresses, with our own scripts for the phonons and their sums", "known_error": "In our test of r²SCAN+rVV10 on four simple layered crystals, none of them a halide, a metal or a magnet, the mean coefficient was up to 15% from the measured one, and an axis's up to a third."}, "notes": ["The phonons are frozen waves at the 12 distinct wavevectors of a superlattice 11.1 Å across, in supercells of up to 16 atoms, with the crystal pulled and pushed by up to 0.8%. The modes that bend and part the layers lie in a small part of the zone, so our own scripts interpolate the force constants to a dense mesh, leaving out the long-range field of any polar mode.", "The modes and the stiffness are kept as at 0 K, so above 300 K a real crystal's coefficient usually rises further than these do.", "The full quasi-harmonic approximation, which lets the crystal soften as it swells and here, as a simplification, takes each frequency as a straight line in the strain, is no surer than the first order.", "The listed modes are at the volume of 0 K, and their Grüneisen parameters are for pressure from all sides. A single mode's is less sure than a group's, above all at a low frequency.", "In a metal the axes are much less sure than their mean.", "Left out are defects, melting and other changes of phase, and any anharmonicity beyond the modes' shift with strain.", "A mean coefficient is over the directions, and at one temperature unless a range is named. The bulk moduli are Reuss's bound. Those at 0 and 300 K are the static lattice's at those temperatures' volumes, so they have only the softening that comes from swelling. The modes are grouped by frequency, and their Grüneisen parameters are weighted by heat capacity. Those, the thermal pressures and any compliances are at the volume of 0 K with zero-point motion, and the mean coefficient is the thermal pressure over three times the modulus there.", "Wavevectors q are in the reciprocal axes of the conventional cell. After ≡ comes the shortest equivalent one."], "caution": "Some of these results are doubtful; see the notes after them.", "structure": {"cell": {"a": 3.302, "b": 10.695, "c": 4.467}, "sites": [["P", "8f", 0, 0.0991, 0.0851]], "relaxed_in": "r²SCAN+rVV10", "starting_structure": "a measured one from the Crystallography Open Database"}, "values": {"mean_linear_expansion_at_300_K_1e-6_per_K": 7.3, "expansion_by_axis_at_300_K_1e-6_per_K": {"a": 4.4, "b": 9.7, "c": 8.0}, "thermal_pressure_by_axis_at_300_K_MPa_per_K": {"a": 1.3, "b": 0.46, "c": 0.61}, "compliances_at_0_K_per_TPa": {"S11": 5.67, "S22": 21.6, "S33": 20.2, "S12": -0.89, "S13": -4.0, "S23": 1.56}, "mean_linear_expansion_by_temperature_1e-6_per_K": {"100 K": 4.9, "200 K": 6.7, "300 K": 7.3, "400 K": 7.6, "500 K": 7.7, "700 K": 7.8, "1000 K": 7.8, "1300 K": 7.7}, "mean_linear_expansion_from_300_to_1000_K_1e-6_per_K": 7.7, "fully_quasi_harmonic_expansion_at_300_K_1e-6_per_K": 7.6, "electrons_part_of_expansion_1e-6_per_K": -0.1, "mean_gruneisen_parameter_at_300_K": 0.31, "mean_frequency_by_third_of_the_modes_cm-1": {"lowest": 131, "middle": 311, "highest": 438}, "gruneisen_parameter_by_third_of_the_modes": {"lowest": 0.6, "middle": 0.2, "highest": 0.1}, "part_of_mean_expansion_by_third_of_the_modes_1e-6_per_K": {"lowest": 5.4, "middle": 1.2, "highest": 0.8}, "thermal_pressure_at_300_K_MPa_per_K": 0.54, "zero_point_swelling_percent_of_volume": 0.35, "volume_at_300_K_Å3_per_atom": 19.88, "density_at_300_K_g_per_cm3": 2.59, "static_bulk_modulus_GPa": 25, "bulk_modulus_at_0_K_GPa": 24, "bulk_modulus_at_300_K_GPa": 24, "heat_capacity_at_constant_pressure_at_300_K_J_per_K_mol_atoms": 20.8, "specific_heat_at_300_K_J_per_g_K": 0.671, "calculated_wavevectors": [{"at": "Γ", "modes_as_cm-1_and_gruneisen_parameter": [[142, -1.0], [196, -0.06], [233, 0.05], [352, 0.45], [430, -0.03], [431, 0.18], [441, 0.16], [467, 0.08], [476, 0.16]]}, {"at": "q = (0, 1/2, 0)", "modes_as_cm-1_and_gruneisen_parameter": [[13, 8.6], [35, 3.3], [59, 4.5], [161, 0.0], [196, -0.04], [228, -0.06], [354, 0.47], [426, -0.04], [433, 0.2], [441, 0.16], [466, 0.03], [476, 0.15]]}, {"at": "q = (1, 0, 0) ≡ (0, 1, 0)", "modes_as_cm-1_and_gruneisen_parameter": [[15, 12.0], [49, 3.3], [82, 4.6], [172, 0.34], [196, -0.03], [224, -0.15], [354, 0.41], [423, -0.05], [435, 0.23], [440, 0.14], [465, 0.01], [476, 0.15]]}, {"at": "q = (0, 0, 1/2)", "modes_as_cm-1_and_gruneisen_parameter": [[77, 1.1], [77, 1.1], [144, 0.5], [144, 0.5], [200, 0.15], [200, 0.15], [415, 0.24], [415, 0.24], [434, 0.15], [434, 0.15], [462, 0.11], [462, 0.11]]}, {"at": "q = (0, 1/2, 1/2)", "modes_as_cm-1_and_gruneisen_parameter": [[86, 1.2], [86, 1.2], [143, 0.5], [143, 0.5], [203, 0.28], [203, 0.28], [413, 0.22], [413, 0.22], [435, 0.17], [435, 0.17], [463, 0.12], [463, 0.12]]}, {"at": "q = (1, 0, 1/2) ≡ (0, 1, 1/2)", "modes_as_cm-1_and_gruneisen_parameter": [[93, 1.0], [93, 1.0], [142, 0.5], [142, 0.5], [207, 0.47], [207, 0.47], [411, 0.19], [411, 0.19], [436, 0.19], [436, 0.19], [464, 0.13], [464, 0.13]]}, {"at": "q = (1/4, 1/4, 1/4)", "modes_as_cm-1_and_gruneisen_parameter": [[95, -0.1], [101, 0.8], [148, 0.3], [198, 0.19], [227, 0.16], [261, -0.08], [359, 0.38], [400, 0.24], [424, 0.14], [427, 0.13], [437, 0.07], [449, 0.18]]}, {"at": "q = (1/4, 3/4, 1/4)", "modes_as_cm-1_and_gruneisen_parameter": [[98, -0.1], [107, 1.4], [159, 0.6], [198, 0.23], [225, 0.18], [260, -0.08], [356, 0.35], [400, 0.25], [423, 0.12], [426, 0.12], [439, 0.11], [447, 0.15]]}, {"at": "q = (1/2, 1/2, 0)", "modes_as_cm-1_and_gruneisen_parameter": [[140, 0.7], [140, 0.7], [204, 0.26], [204, 0.26], [237, 0.06], [237, 0.06], [382, 0.35], [382, 0.35], [418, 0.1], [418, 0.1], [430, 0.17], [430, 0.17]]}, {"at": "q = (1/2, 0, 0)", "modes_as_cm-1_and_gruneisen_parameter": [[133, 0.6], [146, 0.7], [204, 0.28], [205, 0.23], [237, 0.03], [239, 0.11], [382, 0.35], [383, 0.36], [418, 0.08], [419, 0.11], [427, 0.13], [433, 0.22]]}, {"at": "q = (1/2, 1/2, 1/2)", "modes_as_cm-1_and_gruneisen_parameter": [[131, 0.2], [131, 0.2], [144, 0.0], [144, 0.0], [278, -0.21], [278, -0.21], [369, 0.3], [369, 0.3], [429, 0.2], [429, 0.2], [441, 0.01], [441, 0.01]]}, {"at": "q = (1/2, 0, 1/2)", "modes_as_cm-1_and_gruneisen_parameter": [[132, 0.4], [132, 0.4], [142, -0.2], [142, -0.2], [278, -0.19], [278, -0.19], [369, 0.31], [369, 0.31], [429, 0.21], [429, 0.21], [441, 0.01], [441, 0.01]]}]}, "measured": ["The measured bulk modulus is 29.8 GPa, at room temperature, by X-ray diffraction under pressure, on a powder (Muhammad et al., arXiv:2307.07533, 2023).", "The measured heat capacity is 21.55 J/(K·mol of atoms), at 298 K (quoted by Bonometti et al., RSC Advances, 2025).", "The measured linear thermal expansion is 6.46 × 10⁻⁶/K, along a, a mean, from 298 to 750 K, by X-ray diffraction, on a powder (Muhammad et al., arXiv:2307.07533, 2023). Expansion usually quickens as a crystal warms, so a value that takes in higher temperatures tends to lie above the one at 300 K. In this crystal's measurements the axes have been renamed where needed, so that a, b and c should be those of about 3.32, 10.48 and 4.38 Å. The papers and the calculated cell may name them otherwise.", "The measured linear thermal expansion is 12.08 × 10⁻⁶/K, along b, a mean, from 298 to 750 K, by X-ray diffraction, on a powder (Muhammad et al., arXiv:2307.07533, 2023). Expansion usually quickens as a crystal warms, so a value that takes in higher temperatures tends to lie above the one at 300 K. In this crystal's measurements the axes have been renamed where needed, so that a, b and c should be those of about 3.32, 10.48 and 4.38 Å. The papers and the calculated cell may name them otherwise.", "The measured linear thermal expansion is 6.72 × 10⁻⁶/K, along c, a mean, from 298 to 750 K, by X-ray diffraction, on a powder (Muhammad et al., arXiv:2307.07533, 2023). Expansion usually quickens as a crystal warms, so a value that takes in higher temperatures tends to lie above the one at 300 K. In this crystal's measurements the axes have been renamed where needed, so that a, b and c should be those of about 3.32, 10.48 and 4.38 Å. The papers and the calculated cell may name them otherwise.", "Measured on P (white phosphorus, I-43m): Grüneisen parameter 1.28 (derived from expansion, compressibility and heat capacity).", "Measured on P (white, I-43m): Grüneisen parameter 1.28 (293 K, from expansion).", "Measured: bulk modulus 30.4 GPa (black, 298 K, isothermal).", "Measured: bulk modulus 29.8 GPa (A17 orthorhombic, 300 K, high-pressure powder XRD in diamond anvil cell).", "Measured: density 2.7 g/cm³ (black, 293 K).", "Measured: density 2.7 g/cm³ (black phosphorus, approximate).", "Measured: density 2.69 g/cm³ (A17, 293 K).", "Measured: heat capacity 21.2 J/(mol K), or 21.2 J/(K·mol of atoms) (black, 298 K).", "Measured: linear thermal expansion coefficient 8.47 10⁻⁶/K (A17 orthorhombic, 298 to 750 K, synchrotron powder XRD).", "Measured: linear thermal expansion coefficient 6.5 10⁻⁶/K (along c, 300 to 706 K, powder X-ray diffraction).", "Measured: linear thermal expansion coefficient 6.72 10⁻⁶/K (A17 orthorhombic, along c, 298 to 750 K, synchrotron powder XRD).", "Measured: volume 19.03 Å³/atom (293 K, diffraction)."], "ground_state": {"method": "r²SCAN+rVV10", "program": "dft", "energy_above_hull_meV_per_atom": 0, "magnetic_order": "none"}, "notes_on_the_results": {"notes": ["As a check, a set that samples the zone more coarsely (the 8 distinct wavevectors of a superlattice 8.9 Å across, in supercells of up to 24 atoms) gives a mean coefficient of 7.3 × 10⁻⁶/K and a mean Grüneisen parameter of 0.31. Along an axis the two sets' coefficients differ by up to 0.6 × 10⁻⁶/K.", "In the coarser set of wavevectors, the Grüneisen parameters of the groups of modes differ by up to 0.01, and their mean frequencies by up to 1%.", "Modes with a negative Grüneisen parameter cancel 4% of what the rest adds to the mean coefficient. In the coarser set that share is 4%.", "In DFT the crystal has no imaginary mode at the wavevectors that were calculated for these numbers, at the volume that it has at rest. The electrons are smeared by 0.25 eV, which can hide an instability that comes from states near the Fermi level. The crystal is stable throughout the zone in the learned potentials PET-OMAD, PET-MAD and PET-OMat, on structures that the potentials relaxed and DFT didn't.", "In its harmonic spectrum, by frozen waves, a mode at Γ or on the zone's boundary is too soft, beside the calculation's noise, to be sure of its frequency or that it's real.", "The remaining notes are on the crystal's structure and ground state.", "The ground state's bands, in r²SCAN+rVV10, touch or overlap only slightly, and that functional can close a real gap."]}, "run_times": {"this_property": ["The learned potential PET-OMAD, relaxation, and quasi-harmonic phonons in supercells (4-atom unit cell): 60 s on 4 vCPUs (Intel Xeon).", "The learned potential PET-MAD, relaxation, and quasi-harmonic phonons in supercells (4-atom unit cell): 69 s on 4 vCPUs (Intel Xeon).", "The learned potential PET-OMat, relaxation, and quasi-harmonic phonons in supercells (4-atom unit cell): 61 s on 4 vCPUs (Intel Xeon).", "r²SCAN+rVV10 single point, 56 runs: from 7 s (4 atoms, 360 k-points) to 13 s (8 atoms, 160 k-points) on 4 vCPUs (AMD EPYC), summing to 8.7 min.", "r²SCAN+rVV10 single point, 252 runs: from 4 s (8 atoms, 180 k-points) to 27 s (8 atoms, 176 k-points) on 16 vCPUs (AMD EPYC), summing to 31 min.", "Together these used 9.1 vCPU-hours."]}}